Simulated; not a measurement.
{"formula": "SrCaCoO4", "space_group": "P-1", "property": "relaxed structure and formation energy", "method": {"name": "r²SCAN+U (U = 2.3 eV on Co)", "program": "dft", "known_error": "On oxides and halides with a U in our tests, it missed measured formation enthalpies by 0.03 eV per atom and volumes by 1% on average. Its competing phases and elements may have used one too. Put on one zero, their energies agreed within 0.13 meV per atom in nine of ten, but about one magnetic run in fifty ended in another state."}, "notes": ["A learned potential took the relaxation's first steps, and DFT finished it. No distortion of lower symmetry was looked for, except any that an order of spins or orbitals brings, so the crystal may be unstable against one.", "The hull is built from a list of measured and predicted phases of these elements, in the same method. Most of those were relaxed by a learned potential and then loosely by DFT, which in a few left the potential's cell as it was.", "The energies of the metals with a U, and of O₂, F₂ and Cl₂, each have a shift that is fitted to measured formation enthalpies.", "A label such as O1 counts that element's sites, in the structure's order.", "The formation energy is relative to fcc Sr (ferromagnetic in r²SCAN, unlike the real metal; the moments lower it by about 8 meV per atom), fcc Ca, Co's fitted energy and O₂'s fitted energy.", "Our list of phases has no other structure of this formula, so none was compared.", "Its gap is called direct or indirect in the zone of the magnetic cell, which is twice as large as the crystal's primitive cell and folds its bands.", "In our tests on oxides, the gap in r²SCAN with a U missed measured ones by 0.5 eV on average, and was about as often too wide as too narrow.", "r²SCAN+U can choose the wrong magnetic order, or give one to a crystal that really has none."], "values": {"formation_energy_eV_per_atom": -2.243, "energy_above_hull_meV_per_atom": 92, "band_gap_eV": 1.82, "gap_is_direct": false, "least_direct_gap_eV": 1.85, "density_g_per_cm3": 4.04, "volume_Å3_per_atom": 14.7, "magnetic_order": "antiferromagnetic", "kind_of_order_is_decided_in_this_method": true, "net_moment_μB_per_formula_unit": 0.0, "dimensions_of_bonding": 3, "is_polar": false, "nearest_neighbours_Å": {"Co–O": 1.76, "Ca–O": 2.33, "Sr–O": 2.46}, "neighbours": {"Sr": "8 O (7 at 2.46 to 2.81 and 1 at 3.23 Å)", "Ca": "7 O at 2.33 to 2.86 Å [2 more O at 3.41 Å]", "Co": "4 O at 1.76 to 1.81 Å [CoO₄ tetrahedron, angles 98 to 117°]", "O1": "1 Co at 1.78 Å, 1 Ca at 2.37 Å and 3 Sr (1 at 2.46, 1 at 2.81 and 1 at 3.23 Å)", "O2": "1 Co at 1.76 Å, 2 Ca at 2.41 and 2.86 Å and 1 Sr at 2.48 Å", "O3 and O4": "1 Co at 1.80 to 1.81 Å, 2 Ca at 2.33 to 2.57 Å and 2 Sr at 2.62 to 2.73 Å"}, "shortest_distances_of_other_pairs_Å": {"Ca–Co": 2.94, "Sr–Co": 3.27, "Sr–Ca": 3.39, "Ca–Ca": 3.44, "Sr–Sr": 3.92}, "lowest_mixture_of_other_formulas": [{"formula": "Sr6Co5O15", "space_group": "R3", "share_of_atoms": 0.413, "formation_energy_eV_per_atom": -2.112, "structure_is_from": "the Materials Project"}, {"formula": "CaO", "space_group": "Fm-3m", "share_of_atoms": 0.222, "formation_energy_eV_per_atom": -3.293, "structure_is_from": "the Materials Project"}, {"formula": "CaCo2O4", "space_group": "Pmmn", "share_of_atoms": 0.222, "formation_energy_eV_per_atom": -1.879, "structure_is_from": "the Materials Project"}, {"formula": "SrO2", "space_group": "C2/c", "share_of_atoms": 0.143, "formation_energy_eV_per_atom": -2.196, "structure_is_from": "OQMD"}], "energy_above_that_mixture_meV_per_atom": 92}, "structure": {"cell": {"a": 5.62, "b": 5.678, "c": 6.803, "alpha": 91, "beta": 108.06, "gamma": 93.58}, "sites": [["Sr", "2i", 0.2287, 0.24, 0.4358], ["Ca", "2i", 0.3047, 0.228, 0.9599], ["Co", "2i", 0.244, 0.7473, 0.1842], ["O", "2i", 0.0456, 0.7659, 0.3431], ["O", "2i", 0.0586, 0.7653, 0.9241], ["O", "2i", 0.4549, 0.5137, 0.2317], ["O", "2i", 0.4764, 0.9944, 0.241]], "relaxed_in": "r²SCAN+U (U = 2.3 eV on Co)", "before_relaxation": {"source": "a calculated one from the Alexandria database", "space_group": "P2_1/m", "cell": {"a": 5.664, "b": 5.786, "c": 6.838, "beta": 108.08}, "sites": [["Sr", "2e", 0.2305, 0.25, 0.4354], ["Ca", "2e", 0.3099, 0.25, 0.9616], ["Co", "2e", 0.7587, 0.25, 0.8158], ["O", "2e", 0.9474, 0.25, 0.0754], ["O", "2e", 0.9579, 0.25, 0.6571], ["O", "4f", 0.4625, 0.5123, 0.2354]]}}, "notes_on_the_results": {"notes": ["The crystal's relaxation began in space group P2_1/m with 14 atoms in the primitive cell, and didn't keep that symmetry.", "The SrO₂ in the mixture lies 9 meV per atom below a measured form, which is in space group I4/mmm (COD 1010114).", "Occupations of the d shells' natural orbitals, out of 1 for each spin, with U = 2.3 eV on Co: Co, majority 1.00 × 2, 0.99 × 3 and minority 0.47, 0.43, 0.42, 0.33, 0.30."]}, "run_times": {"relaxation_and_ground_state": ["The learned potential PET-OMat, first guess at the structure, which DFT may not use (14 atoms): 12 s on 4 vCPUs (Intel Xeon).", "r²SCAN+U single point, 8 runs (14 atoms, 48 k-points): from 9 s (light settings) to 22 s (spin-polarised, light settings) on 4 vCPUs (AMD EPYC), summing to 2.1 min.", "r²SCAN+U single point, 13 runs (spin-polarised): from 9 s (28 atoms, 24 k-points, light settings) to 59 s (14 atoms, 192 k-points) on 16 vCPUs (AMD EPYC), summing to 3.7 min.", "r²SCAN+U relaxation, 2 runs (spin-polarised): 13 s (14 atoms, 48 k-points, 5 steps) and 62 s (28 atoms, 96 k-points, 7 steps) on 16 vCPUs (AMD EPYC).", "r²SCAN+U single point with band energies, 2 runs (28 atoms, 96 k-points, spin-polarised): 82 s (bands at 106 k-points) and 1.7 min (bands at 113 k-points) on 16 vCPUs (AMD EPYC).", "Together these used 2.3 vCPU-hours."]}}